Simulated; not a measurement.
{"formula": "Sc4SeS5", "space_group": "C2/m", "property": "point defect", "of": {"defect": "interstitial S"}, "method": {"name": "r²SCAN supercell at one k-point, searched from several starting structures in PBEsol, corrected for its size, and set against HSE06's band edges", "program": "VASP 6.6.1, with our DFT code for the band edges and the permittivity, and pydefect 0.10.1 for the correction"}, "notes": ["Charges from 0 to −2 were calculated, in a supercell of 50 atoms whose images lie 9.8 Å apart. There, at one mean-value k-point, away from Γ, VASP relaxed eight defect structures with PBEsol, and then, with r²SCAN, the best at each charge that the defect held. A relaxation stops, often at its first step in the second functional, once it is predicted to gain under 4 meV more in the first or 8 meV in the second, and that gain is counted. One that runs out of steps may have up to 50 meV left. The size correction (after Kumagai and Oba) uses a static permittivity of 14 to 21 by axis, from our DFT code's perturbation theory with r²SCAN. That functional gives this crystal a direct gap of only 0.44 eV, so the permittivity is a rough one, from a coarse k-mesh that avoids the points of high symmetry.", "Only its likeliest places were calculated, so a lower one may have been missed. Only the nearest neighbours are listed, so longer bonds may be left out."], "caution": "Some of these results are doubtful; see the notes after them.", "values": {"host_band_gap_eV": 0.99, "stable_charges": [0], "further_charges_may_be_stable": true, "transition_levels": [], "formation_energy_with_fermi_level_at_valence_band_top_eV": {"0": 1.34}, "formation_energy_with_fermi_level_in_mid_gap_eV": 1.34, "growth_for_these_energies": {"favours_the_defect": "most", "chemical_potentials_from_elements_at_0_K_eV": {"S": -0.38}, "in_equilibrium_with": ["the phases into which the crystal would decompose, in its place", "elemental Se", "solid Sc₂S₃ from the Materials Project", "solid Sc₂Se₃ from the Materials Project"]}, "opposite_growth": {"chemical_potentials_from_elements_at_0_K_eV": {"S": -1.92}, "in_equilibrium_with": ["the phases into which the crystal would decompose, in its place", "solid Sc₂S₃ from the Materials Project", "solid Sc₃S₄ (structure by analogy)"], "adds_to_formation_energy_eV": 1.54}}, "structure": {"cell": {"a": 16.132, "b": 3.732, "c": 7.65, "beta": 105.49}, "sites": [["Sc", "4i", 0.1809, 0, 0.1175], ["Sc", "4i", 0.495, 0, 0.7297], ["Se", "2a", 0, 0, 0], ["S", "2c", 0, 0, 0.5], ["S", "4i", 0.3386, 0, 0.1343], ["S", "4i", 0.3379, 0, 0.674]], "relaxed_in": "r²SCAN", "starting_structure": "a calculated one from the Alexandria database"}, "ground_state": {"method": "r²SCAN", "program": "our DFT code", "energy_above_hull_meV_per_atom": 95, "magnetic_order": "none"}, "notes_on_the_results": {"notes": ["Aligned by the mean electrostatic potential, HSE06's valence-band top lies 0.28 eV below r²SCAN's, and its conduction-band bottom 0.27 eV above r²SCAN's, whose gap is 0.45 eV with the supercell's settings. Unless it is said below, a deep level stays put while those edges move, so its depth changes by that edge's shift.", "The defect is neutral at every Fermi level, with no level in the gap.", "At a charge of 0, it has 1 S at 2.13 Å and 1 Sc at 2.47 Å, and one S atom has moved 1.1 Å away from it.", "These energies put the crystal 95 meV per atom above its competing phases of other formulas, so it is taken as level with them, which narrows the chemical potentials' range or fixes them. From its element at 0 K, whatever else that would form, it costs 0.38 eV less.", "No run was made at a positive charge, since the search stops where PBEsol shows no level of the defect's own for more holes, so such a state isn't ruled out.", "No growth is in equilibrium with so unstable a crystal. Its own atoms' chemical potentials are on average 0.10 eV higher than those that are used, and one element's may be many times that, which would shift the formation energies, but not the levels.", "The remaining notes are on the crystal's structure and ground state.", "In r²SCAN, a gap as narrow as this crystal's is often half the real one, or less."], "on_the_method": {"known_error": "This sort of defect wasn't checked systematically, but donors' levels deeper than 0.1 eV were 0.4 eV from measured ones on average, and anion vacancies' 0.6 eV; formation energies were 0.5 eV off for Schottky and Frenkel pairs, nearly all in halides, and a like calculation of neutral oxygen vacancies was 0.8 eV off."}}, "run_times": {"this_property": ["Our DFT code, r²SCAN single point (10 atoms, 36 k-points): 7 s on 4 vCPUs (AMD EPYC).", "Our DFT code, HSE06 single point with band energies (10 atoms, 80 k-points, bands at 2 k-points): 2.3 min on 16 vCPUs (AMD EPYC).", "Our DFT code, r²SCAN single point with band energies (10 atoms, 96 k-points, bands at 4 k-points): 12 s on 4 vCPUs (AMD EPYC).", "Our DFT code, r²SCAN DFPT permittivity and Born charges with their ground state (10 atoms, 36 k-points): 82 s on 16 vCPUs (AMD EPYC).", "Our DFT code, r²SCAN DFPT Γ-point phonons with their ground state (10 atoms, 36 k-points): 5.0 min on 16 vCPUs (AMD EPYC).", "pydefect, finite-size charge corrections, 3 runs: 2 to 3 s each on 4 vCPUs (AMD EPYC), summing to 7 s.", "Its runs, timed or not, include those on the perfect crystal, and any on an element, but not those behind its hull of competing phases."]}}